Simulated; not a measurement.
{"formula": "NiFeF4", "space_group": "Pnc2", "property": "electric field gradients and quadrupole couplings", "method": {"name": "r²SCAN+U (U = 2.4 eV on Ni and 2.5 eV on Fe)", "program": "our DFT code", "known_error": "In our tests on 74 crystals, none a known magnet or with a U, 83 quadrupole couplings lay typically 10% from the measured ones, but small ones can be far off, and in four salts with nearly degenerate d orbitals Fe's Mössbauer splittings were mostly 1.6 to 3 times too large."}, "notes": ["The gradients are for atoms at rest. Vzz is the tensor's principal value of largest size. A coupling is the size of eQVzz/h, for the isotope's tabulated quadrupole moment Q (Stone, IAEA, INDC(NDS)-0833, 2021). A site's number counts its element's sites in the structure's order.", "The gradient at Ni is less sure than the known error says. In our repeats of gradients over 0.3 × 10²¹ V/m² that passed our other checks, our DFT code's and VASP's sizes differed by over a quarter at 17 of 48 sites of Ni and 12 of 44 of Ir, against 4% of all others.", "The gradients are those of the magnetic state, whose order, uneven filling of the orbitals or slight distortion can give a site a gradient or an asymmetry that the structure's symmetry forbids. Where it makes a site's atoms differ, the largest is given. An NQR line leaves out the hyperfine field of that order, which would split it.", "The remaining notes are on the crystal's structure and ground state.", "In our tests on five chlorides and bromides, the gap in r²SCAN with a U was up to 1.5 eV too narrow. We have tested no fluoride, whose gap may be several eV too narrow.", "r²SCAN+U can choose the wrong magnetic order, or give one to a crystal that really has none."], "caution": "The crystal's structure or ground state is in some doubt; see the notes after the results.", "values": {"sites": {"Ni": {"Vzz_1e21_V_per_m2": 0.57, "asymmetry": 0.14, "Vzz_axis": "towards a neighbouring F", "isotope": "61Ni", "quadrupole_coupling_size_MHz": 2.24, "highest_NQR_line_MHz": 1.12}, "Fe": {"Vzz_1e21_V_per_m2": 19.8, "asymmetry": 0.09}, "F1": {"Vzz_1e21_V_per_m2": -8.16, "asymmetry": 0.67}, "F2": {"Vzz_1e21_V_per_m2": -7.73, "asymmetry": 0.55}}}, "structure": {"cell": {"a": 5.28, "b": 4.678, "c": 5.623}, "sites": [["Ni", "2a", 0, 0, 0], ["Fe", "2b", 0.5, 0, 0.3046], ["F", "4c", 0.1608, 0.2384, 0.2615], ["F", "4c", 0.3244, 0.7233, 0.5277]], "relaxed_in": "r²SCAN+U (U = 2.4 eV on Ni and 2.5 eV on Fe)", "starting_structure": "a calculated one from the Alexandria database"}, "ground_state": {"method": "r²SCAN+U", "program": "our DFT code", "energy_above_hull_meV_per_atom": 19, "magnetic_order": "antiferromagnetic"}, "notes_on_the_results": {"notes": ["Among the atoms of Ni, Vzz lies along 2 different directions.", "By Löwdin's projections, Ni's d orbitals hold 8.19 electrons, and dxy + dx²−y² − (dxz + dyz)/2 − dz² is +0.01, with z along the axis of Vzz. These counts move charge from anions to cations, so they compare only between sites with like neighbours, and to about 0.03 electron. A positive imbalance makes Vzz more positive, but uneven p orbitals, which aren't counted, often outweigh it.", "The remaining notes are on the crystal's structure and ground state.", "Another structure of this formula, one built by analogy with a form of NaMnF₄, in space group P2_1/c, lies 18 meV per atom below the crystal.", "The electrons with a U may settle in several states, and this is the lowest that a search found in this cell."]}, "run_times": {"this_property": ["Our DFT code, r²SCAN+U single point with electric field gradients (12 atoms, 256 k-points, spin-polarised): 42 s on 16 vCPUs (AMD EPYC).", "Our DFT code, r²SCAN+U single point (12 atoms, 256 k-points, spin-polarised): 47 s on 16 vCPUs (AMD EPYC).", "Together these used 24 vCPU-minutes."]}}